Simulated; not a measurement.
{"formula": "Ba3MgPtO6", "space_group": "R-3c", "property": "lattice thermal conductivity", "of": {"temperature_K": 600}, "method": {"name": "the phonons' Boltzmann equation with three-phonon, four-phonon and isotope scattering, and wave-like tunnelling between branches, on forces from r²SCAN", "program": "The DFT code, phono3py 4.13 and FourPhonon 1.3, with our own scripts for the force constants", "known_error": "In our test of r²SCAN near 300 K on 7 crystals with such strongly damped phonons, it was typically a factor of 1.4 from the measured value, and mostly too low."}, "notes": ["The crystal is taken as perfectly ordered, and any mixing of its elements on one kind of site, as in a solid solution, would usually lower the conductivity, and greatly if their masses differ widely.", "The conductivity is a mean over directions, for the perfect lattice as it is at 0 K, whether or not that survives to this temperature.", "The force constants were fitted to the forces in 64 randomly displaced supercells, with Born charges found by perturbation theory with r²SCAN.", "The strongest bonds set the cubic forces' share, which says little of a loosely held atom.", "The carriers' medians are weighted by the heat that each mode carries, and that of the free path needn't be the product of the other two. These medians follow whichever modes still carry the heat, so more scattering can raise them.", "Branches are counted from the lowest at each wavevector.", "The phonons' mesh has 375 wavevectors, and a listed mode's share of the heat is that of all its equivalent wavevectors together. The modes nearest Γ also stand for the longer waves that the mesh misses, so their shares, and those of the lowest frequencies, depend on the mesh.", "Tunnelling between branches is in the conductivity, and is left out of the shares of the heat and of the medians.", "Wavevectors q are in the reciprocal axes of the conventional cell.", "The values leave out spin–orbit coupling.", "The remaining notes are on the crystal's structure and ground state.", "In our tests on compounds of Rh, Ir, Pd, Pt or Au with oxygen or a halogen, the gap in r²SCAN was typically 30 to 50% narrower than HSE06's, which may itself be too wide.", "With spin–orbit coupling a gap in r²SCAN is usually too narrow, so it needn't be nearer the real one than the gap without."], "caution": "Some of these results are doubtful; see the notes after them.", "structure": {"cell": {"a": 10.156, "c": 11.356}, "sites": [["Ba", "18e", 0.3633, 0, 0.25], ["Mg", "6a", 0, 0, 0.25], ["Pt", "6b", 0, 0, 0], ["O", "36f", 0.0172, 0.1619, 0.3836]], "relaxed_in": "r²SCAN", "starting_structure": "a guess, made by putting other elements into another crystal's structure, and relaxing or resizing it with learned potentials"}, "values": {"conductivity_W_per_m_K": 2.6, "conductivity_by_axis_W_per_m_K": {"a": 2.2, "b": 2.2, "c": 3.4}, "isotopically_pure_conductivity_W_per_m_K": 2.6, "conductivity_in_100_nm_grains_W_per_m_K": 2.1, "conductivity_by_axis_within_one_100_nm_grain_W_per_m_K": {"a": 1.8, "b": 1.8, "c": 2.9}, "frequency_below_which_heat_is_carried_in_100_nm_grains_cm-1": {"50%": 66, "90%": 198}, "percent_of_heat_by_the_lowest_three_branches_in_100_nm_grains": 58, "lattice_thermal_diffusivity_mm2_per_s": 1.0, "isochoric_heat_capacity_MJ_per_m3_K": 2.56, "heat_carriers": {"median_free_path_nm": 15, "median_speed_km_per_s": 2.5, "median_lifetime_ps": 5.1, "percent_of_heat_capacity_that_carries_half_the_heat": 0.89}, "frequency_below_which_heat_is_carried_cm-1": {"50%": 55, "90%": 163}, "percent_of_heat_by_frequency_cm-1": {"0 to 50": 45, "50 to 100": 26, "100 to 150": 15, "150 to 200": 5, "200 to 250": 1, "250 to 300": 1, "300 to 350": 2, "over 350": 5}, "percent_of_heat_by_branch": {"1": 16, "2": 24, "3": 25, "4": 2, "5": 1, "6": 1, "7 to 66": 31}, "modes_that_carry_the_most_heat": [{"branch": 3, "at": "q = (1/5, 0, 0)", "equivalent_wavevectors": 6, "frequency_cm-1": 38, "speed_km_per_s": 4.9, "lifetime_ps": 18, "percent_of_heat": 7.9}, {"branch": 3, "at": "q = (0, 0, 1/5)", "equivalent_wavevectors": 2, "frequency_cm-1": 32, "speed_km_per_s": 5.3, "lifetime_ps": 25, "percent_of_heat": 3.3}, {"branch": 2, "at": "q = (1/5, 0, 1/5)", "equivalent_wavevectors": 6, "frequency_cm-1": 29, "speed_km_per_s": 3.1, "lifetime_ps": 23, "percent_of_heat": 3.1}, {"branch": 2, "at": "q = (1/5, 0, 0)", "equivalent_wavevectors": 6, "frequency_cm-1": 20, "speed_km_per_s": 2.7, "lifetime_ps": 24, "percent_of_heat": 3.1}, {"branch": 2, "at": "q = (0, 1/5, 1/5)", "equivalent_wavevectors": 6, "frequency_cm-1": 30, "speed_km_per_s": 3.0, "lifetime_ps": 22, "percent_of_heat": 2.9}, {"branch": 3, "at": "q = (0, 1/5, 1/5)", "equivalent_wavevectors": 6, "frequency_cm-1": 45, "speed_km_per_s": 4.5, "lifetime_ps": 8.1, "percent_of_heat": 2.4}, {"branch": 3, "at": "q = (1/5, 0, 1/5)", "equivalent_wavevectors": 6, "frequency_cm-1": 46, "speed_km_per_s": 4.5, "lifetime_ps": 7.6, "percent_of_heat": 2.2}, {"branch": 3, "at": "q = (1/5, 1/5, 0)", "equivalent_wavevectors": 6, "frequency_cm-1": 65, "speed_km_per_s": 4.6, "lifetime_ps": 7.3, "percent_of_heat": 2.0}], "heat_capacity_weighted_anharmonic_linewidth_percent_of_frequency": 4.9, "cubic_forces_at_classical_thermal_displacements_percent_of_harmonic": 22, "four_phonon_percent_of_heat_carrying_phonons_scattering": 9, "tunnelling_percent_of_conductivity": 17}, "ground_state": {"method": "r²SCAN", "program": "dft", "energy_above_hull_meV_per_atom": 0, "magnetic_order": "none"}, "notes_on_the_results": {"notes": ["The conductivity would be 9% higher without four-phonon scattering, and unchanged in the relaxation-time approximation.", "Our own correction for the longest sound waves, which phono3py's mesh samples poorly, gives 11% of the conductivity.", "The grains' walls are taken to scatter every phonon. The conductivity in grains includes 0.44 W/(m K) of tunnelling, which was calculated again with the walls' scattering added to the modes' widths. The values by axis within one grain include tunnelling.", "Tunnelling isn't calculated again for the mean values without four-phonon scattering and with one isotope of each element, but is held at 0.44 W/(m K).", "By the fitted force constants, the lowest optical mode at Γ is 87 cm⁻¹, moving the atoms mostly along c, with 100% of its kinetic energy on Ba; and the lowest mode of the waves that double the cell, at q = (1/2, 0, 1/2), is 59 cm⁻¹, moving the atoms mostly perpendicular to c, with 68% of its kinetic energy on Ba and 20% on Pt. A mode can be low because its atoms are heavy, so these shares needn't show which atom is held most loosely.", "At 600 K its phonons are strongly damped. Heat then also shifts their frequencies, which is left out, and can change the value by a third or more.", "A separate calculation of its harmonic spectrum, by frozen waves, found no imaginary mode at its own wavevectors."]}, "run_times": {"this_property": ["Drawing of randomly displaced supercells: 3 s on 4 vCPUs (AMD EPYC).", "r²SCAN single point, 68 runs: from 8 s (66 atoms, 4 k-points) to 31 s (110 atoms, 2×2×2 k-mesh) on 16 vCPUs (AMD EPYC), summing to 18 min.", "r²SCAN DFPT permittivity and Born charges with their ground state (22 atoms, 32 k-points, further k-points of its own for the field's response): 13 s on 16 vCPUs (AMD EPYC).", "phono3py and FourPhonon, phonon Boltzmann transport with three-phonon scattering and randomly sampled four-phonon processes, after a fit of force constants to given forces (22 atoms, 375 three-phonon q-points): 7.7 min on 16 vCPUs (Intel Xeon).", "Together these used 7.0 vCPU-hours."]}}